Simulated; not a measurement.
{"material": "Ir(111) on RuO₂(101) (rutile structure)", "family": "metal films on metallic oxides", "design": {"metal": "Ir(111)", "substrate": "RuO2(101)"}, "interface": "Ir(111) on RuO₂(101) (rutile structure)", "metal_structure": "fcc", "model": "A clean film on a clean face, at 0 K. It is strained to a common cell with at least six of its atoms to a layer, and never to a smaller one or a multiple of that, even where the two lattices match, so it usually meets the face at many different sites. The work of adhesion is the work to part them, or twice the metal's surface energy if that is less. The contact angle follows from it by the Young–Dupré equation.", "method": "r²SCAN+rVV10 with PAW at 450 eV, in the DFT code. The learned potential PET-MAD searched for the face's reconstruction and the film's placing, and DFT relaxed the lowest that it found, with the ceramic's lower half held and the film's outer layers rigid. There is no dipole correction. Each material's crystal and surface energy, and an insulator's band edges, were calculated once beforehand, and aren't among this design's timed runs.", "check_against_measurements": {"summary": "No measurement of wetting was found for these crystals, so the values are unchecked. On insulating oxides and halides, the same method's changes were 0.73 J/m² off, against 0.84 for predicting none.", "properties": {}}, "known_limit": "There is no Hubbard U, and no spin unless the metal is a magnet, so the oxide's metal ions at the cut face may be poorly described.", "work_of_adhesion_J_per_m2": 2.37, "work_to_part_J_per_m2": 2.37, "work_to_part_before_sides_relax_J_per_m2": 3.18, "work_to_part_by_PET_MAD_J_per_m2": 1.87, "given_back_as_sides_relax_J_per_m2": {"film": 0.15, "ceramic": 0.66}, "contact_angle_degrees": 101, "metal_surface_energy_J_per_m2": 2.91, "ceramic_surface_energy_mean_of_both_faces_J_per_m2": 1.82, "first_layer_above_highest_ceramic_atom_angstrom": 1.69, "first_layer_to_nearest_ceramic_atom": {"Ir–O": {"least_angstrom": 1.95, "mean_angstrom": 2.3, "film_atoms": 15, "film_atoms_near_the_least": 10, "near_means_within_angstrom": 0.35}, "Ir–Ru": {"least_angstrom": 2.61, "mean_angstrom": 2.89, "film_atoms": 15, "film_atoms_near_the_least": 11, "near_means_within_angstrom": 0.35}}, "in_the_top_angstrom_of_a_cell_of_the_bare_face": "2 O and 2 Ru", "area_angstrom2": 97.2, "film_principal_strains": [0.0385, -0.02], "angle_as_laid_between_film_shortest_in_plane_bond_and_face_shortest_repeat_degrees": 7.7, "k_mesh": [4, 2, 1], "crystals": ["RuO₂ is indexed in P42/mnm, with a = 4.467 Å, c = 3.104 Å, as DFT relaxed it. It started from the Crystallography Open Database's entry 9007541, which PET-MAD relaxed first."], "structure_relaxed_by_PET_MAD": {"cell_angstrom": [[-5.439, 4.467, 0.0], [-10.879, -8.934, 0.0], [0.0, 0.0, 28.498]], "elements": ["O", "O", "O", "O", "O", "O", "O", "O", "Ru", "Ru", "Ru", "Ru", "Ru", "Ru", "Ru", "Ru", "O", "O", "O", "O", "O", "O", "O", "O", "O", "O", "O", "O", "O", "O", "O", "O", "Ru", "Ru", "Ru", "Ru", "Ru", "Ru", "Ru", "Ru", "O", "O", "O", "O", "O", "O", "O", "O", "O", "O", "O", "O", "O", "O", "O", "O", "Ru", "Ru", "Ru", "Ru", "Ru", "Ru", "Ru", "Ru", "O", "O", "O", "O", "O", "O", "O", "O", "O", "O", "O", "O", "O", "O", "O", "O", "Ru", "Ru", "Ru", "Ru", "Ru", "Ru", "Ru", "Ru", "O", "O", "O", "O", "O", "O", "O", "O", "Ir", "Ir", "Ir", "Ir", "Ir", "Ir", "Ir", "Ir", "Ir", "Ir", "Ir", "Ir", "Ir", "Ir", "Ir", "Ir", "Ir", "Ir", "Ir", "Ir", "Ir", "Ir", "Ir", "Ir", "Ir", "Ir", "Ir", "Ir", "Ir", "Ir", "Ir", "Ir", "Ir", "Ir", "Ir", "Ir", "Ir", "Ir", "Ir", "Ir", "Ir", "Ir", "Ir", "Ir", "Ir", "Ir", "Ir", "Ir", "Ir", "Ir", "Ir", "Ir", "Ir", "Ir", "Ir", "Ir", "Ir", "Ir", "Ir", "Ir"], "positions_angstrom": [[-10.154, -1.296, 5.501], [-10.154, -5.763, 5.501], [-4.715, 3.171, 5.501], [-4.715, -1.296, 5.501], [-7.435, -0.942, 5.5], [-7.435, -5.409, 5.5], [-12.875, -5.409, 5.5], [-1.996, -0.942, 5.5], [-8.929, -4.586, 6.234], [-14.368, -4.586, 6.234], [-3.49, -0.119, 6.234], [-8.929, -0.119, 6.234], [-6.209, -2.117, 6.234], [-11.649, -2.117, 6.234], [-11.649, -6.584, 6.234], [-6.209, 2.35, 6.234], [-7.848, -3.133, 6.985], [-13.288, -3.133, 6.985], [-2.409, 1.334, 6.985], [-7.848, 1.334, 6.985], [-10.568, -3.57, 6.985], [-10.568, -8.037, 6.985], [-5.129, 0.897, 6.985], [-5.129, -3.57, 6.985], [-6.439, -1.361, 7.987], [-11.878, -1.361, 7.987], [-11.878, -5.828, 7.987], [-6.439, 3.106, 7.987], [-9.158, -0.874, 7.987], [-9.158, -5.341, 7.987], [-14.598, -5.341, 7.987], [-3.719, -0.874, 7.987], [-10.75, -4.45, 8.744], [-16.19, -4.45, 8.744], [-5.311, 0.017, 8.744], [-10.75, 0.017, 8.744], [-8.031, -2.252, 8.743], [-13.47, -2.252, 8.743], [-13.47, -6.719, 8.743], [-8.031, 2.215, 8.743], [-9.632, -3.103, 9.532], [-9.632, -7.57, 9.532], [-4.193, 1.364, 9.532], [-4.193, -3.103, 9.532], [-6.912, -3.598, 9.532], [-12.352, -3.598, 9.532], [-1.473, 0.869, 9.532], [-6.912, 0.869, 9.532], [-8.188, -1.4, 10.532], [-8.196, -5.846, 10.536], [-13.637, -5.846, 10.515], [-2.757, -1.388, 10.531], [-5.458, -0.863, 10.524], [-10.915, -0.841, 10.54], [-10.921, -5.321, 10.525], [-5.488, 3.627, 10.517], [-7.087, -4.448, 11.336], [-12.531, -4.458, 11.303], [-1.661, 0.015, 11.309], [-7.055, -0.024, 11.302], [-9.806, -2.242, 11.323], [-9.807, -6.703, 11.318], [-4.368, 2.25, 11.29], [-4.351, -2.257, 11.327], [-5.951, -3.088, 12.11], [-11.429, -3.068, 12.031], [-11.425, -7.535, 12.086], [-5.982, 1.419, 12.041], [-8.701, -3.621, 12.077], [-14.149, -3.634, 12.066], [-3.268, 0.857, 12.065], [-8.678, 0.792, 12.056], [-9.934, -1.457, 13.166], [-9.995, -5.889, 13.116], [-4.541, 3.12, 13.04], [-4.494, -1.406, 13.1], [-7.149, -0.899, 13.098], [-7.261, -5.282, 13.142], [-12.727, -5.295, 13.084], [-1.835, -0.781, 13.096], [-8.922, -4.53, 13.885], [-14.342, -4.477, 13.884], [-3.475, 0.008, 13.862], [-8.737, -0.083, 13.854], [-6.048, -2.243, 13.974], [-11.624, -2.208, 13.872], [-11.663, -6.667, 13.855], [-6.152, 2.313, 13.803], [-7.722, -3.122, 14.66], [-13.29, -3.008, 14.514], [-2.373, 1.485, 14.682], [-7.696, 1.451, 14.474], [-10.63, -3.759, 14.534], [-10.572, -8.153, 14.682], [-5.0, 0.97, 14.527], [-4.854, -3.71, 14.54], [-9.658, 0.287, 16.377], [-12.48, 3.823, 16.418], [-9.965, 3.006, 16.397], [-11.665, -1.516, 16.414], [-14.579, 2.139, 16.484], [-12.176, 1.156, 16.441], [-13.717, -3.266, 16.428], [-16.646, 0.284, 16.411], [-14.193, -0.654, 16.436], [-16.18, -5.126, 16.245], [-18.943, -1.534, 16.25], [-16.278, -2.376, 16.363], [-18.327, -6.888, 16.352], [-21.209, -3.292, 16.474], [-18.729, -4.271, 16.35], [-10.529, 1.483, 18.614], [-8.003, 0.604, 18.595], [-10.878, 4.173, 18.623], [-12.662, -0.295, 18.636], [-10.132, -1.189, 18.612], [-13.032, 2.396, 18.652], [-14.834, -2.125, 18.62], [-12.293, -3.0, 18.616], [-15.206, 0.569, 18.637], [-17.044, -3.882, 18.581], [-14.471, -4.79, 18.522], [-17.37, -1.219, 18.533], [-19.193, -5.658, 18.571], [-16.665, -6.511, 18.556], [-19.582, -2.983, 18.599], [-11.487, 2.693, 20.785], [-8.948, 1.799, 20.785], [-6.41, 0.906, 20.785], [-13.663, 0.906, 20.785], [-11.124, 0.012, 20.785], [-8.586, -0.881, 20.785], [-15.838, -0.881, 20.785], [-13.3, -1.774, 20.785], [-10.762, -2.668, 20.785], [-18.014, -2.668, 20.785], [-15.476, -3.561, 20.785], [-12.937, -4.454, 20.785], [-20.19, -4.454, 20.785], [-17.652, -5.348, 20.785], [-15.113, -6.241, 20.785], [-9.553, 0.31, 22.998], [-12.454, 3.884, 22.998], [-9.915, 2.99, 22.998], [-11.728, -1.476, 22.998], [-14.63, 2.097, 22.998], [-12.091, 1.204, 22.998], [-13.904, -3.263, 22.998], [-16.805, 0.31, 22.998], [-14.267, -0.583, 22.998], [-16.08, -5.05, 22.998], [-18.981, -1.476, 22.998], [-16.443, -2.37, 22.998], [-18.256, -6.837, 22.998], [-21.157, -3.263, 22.998], [-18.618, -4.157, 22.998]]}, "structure_relaxed_by_DFT": {"cell_angstrom": [[-5.439, 4.467, 0.0], [-10.879, -8.934, 0.0], [0.0, 0.0, 28.498]], "elements": ["O", "O", "O", "O", "O", "O", "O", "O", "Ru", "Ru", "Ru", "Ru", "Ru", "Ru", "Ru", "Ru", "O", "O", "O", "O", "O", "O", "O", "O", "O", "O", "O", "O", "O", "O", "O", "O", "Ru", "Ru", "Ru", "Ru", "Ru", "Ru", "Ru", "Ru", "O", "O", "O", "O", "O", "O", "O", "O", "O", "O", "O", "O", "O", "O", "O", "O", "Ru", "Ru", "Ru", "Ru", "Ru", "Ru", "Ru", "Ru", "O", "O", "O", "O", "O", "O", "O", "O", "O", "O", "O", "O", "O", "O", "O", "O", "Ru", "Ru", "Ru", "Ru", "Ru", "Ru", "Ru", "Ru", "O", "O", "O", "O", "O", "O", "O", "O", "Ir", "Ir", "Ir", "Ir", "Ir", "Ir", "Ir", "Ir", "Ir", "Ir", "Ir", "Ir", "Ir", "Ir", "Ir", "Ir", "Ir", "Ir", "Ir", "Ir", "Ir", "Ir", "Ir", "Ir", "Ir", "Ir", "Ir", "Ir", "Ir", "Ir", "Ir", "Ir", "Ir", "Ir", "Ir", "Ir", "Ir", "Ir", "Ir", "Ir", "Ir", "Ir", "Ir", "Ir", "Ir", "Ir", "Ir", "Ir", "Ir", "Ir", "Ir", "Ir", "Ir", "Ir", "Ir", "Ir", "Ir", "Ir", "Ir", "Ir"], "positions_angstrom": [[-10.154, -1.296, 5.501], [-10.154, -5.763, 5.501], [-4.715, 3.171, 5.501], [-4.715, -1.296, 5.501], [-7.435, -0.942, 5.5], [-7.435, -5.409, 5.5], [-12.875, -5.409, 5.5], [-1.996, -0.942, 5.5], [-8.929, -4.586, 6.234], [-14.368, -4.586, 6.234], [-3.49, -0.119, 6.234], [-8.929, -0.119, 6.234], [-6.209, -2.117, 6.234], [-11.649, -2.117, 6.234], [-11.649, -6.584, 6.234], [-6.209, 2.35, 6.234], [-7.848, -3.133, 6.985], [-13.288, -3.133, 6.985], [-2.409, 1.334, 6.985], [-7.848, 1.334, 6.985], [-10.568, -3.57, 6.985], [-10.568, -8.037, 6.985], [-5.129, 0.897, 6.985], [-5.129, -3.57, 6.985], [-6.439, -1.361, 7.987], [-11.878, -1.361, 7.987], [-11.878, -5.828, 7.987], [-6.439, 3.106, 7.987], [-9.158, -0.874, 7.987], [-9.158, -5.341, 7.987], [-14.598, -5.341, 7.987], [-3.719, -0.874, 7.987], [-10.75, -4.45, 8.744], [-16.19, -4.45, 8.744], [-5.311, 0.017, 8.744], [-10.75, 0.017, 8.744], [-8.031, -2.252, 8.743], [-13.47, -2.252, 8.743], [-13.47, -6.719, 8.743], [-8.031, 2.215, 8.743], [-9.632, -3.103, 9.532], [-9.632, -7.57, 9.532], [-4.193, 1.364, 9.532], [-4.193, -3.103, 9.532], [-6.912, -3.598, 9.532], [-12.352, -3.598, 9.532], [-1.473, 0.869, 9.532], [-6.912, 0.869, 9.532], [-8.178, -1.386, 10.531], [-8.193, -5.838, 10.535], [-13.635, -5.836, 10.516], [-2.751, -1.381, 10.531], [-5.445, -0.875, 10.53], [-10.911, -0.849, 10.535], [-10.919, -5.325, 10.529], [-5.489, 3.627, 10.516], [-7.088, -4.448, 11.324], [-12.532, -4.459, 11.305], [-1.668, 0.018, 11.308], [-7.045, -0.032, 11.303], [-9.806, -2.231, 11.317], [-9.81, -6.704, 11.316], [-4.375, 2.261, 11.277], [-4.34, -2.262, 11.317], [-5.947, -3.095, 12.11], [-11.427, -3.072, 12.025], [-11.43, -7.543, 12.083], [-5.992, 1.425, 12.035], [-8.699, -3.601, 12.057], [-14.154, -3.628, 12.071], [-3.282, 0.861, 12.072], [-8.675, 0.784, 12.06], [-9.932, -1.444, 13.144], [-10.006, -5.88, 13.096], [-4.548, 3.138, 13.018], [-4.494, -1.412, 13.073], [-7.14, -0.9, 13.091], [-7.268, -5.287, 13.106], [-12.729, -5.294, 13.074], [-1.848, -0.778, 13.091], [-8.93, -4.536, 13.859], [-14.348, -4.501, 13.899], [-3.5, -0.012, 13.854], [-8.72, -0.102, 13.86], [-6.037, -2.233, 13.962], [-11.629, -2.181, 13.856], [-11.674, -6.651, 13.839], [-6.151, 2.345, 13.793], [-7.684, -3.155, 14.592], [-13.283, -3.012, 14.466], [-2.4, 1.491, 14.637], [-7.68, 1.437, 14.459], [-10.634, -3.738, 14.496], [-10.592, -8.152, 14.657], [-5.012, 0.979, 14.491], [-4.832, -3.696, 14.518], [-9.676, 0.282, 16.355], [-12.538, 3.809, 16.356], [-10.0, 2.997, 16.339], [-11.707, -1.524, 16.393], [-14.635, 2.118, 16.43], [-12.209, 1.162, 16.395], [-13.758, -3.244, 16.368], [-16.684, 0.285, 16.368], [-14.226, -0.646, 16.402], [-16.202, -5.117, 16.222], [-19.003, -1.566, 16.23], [-16.314, -2.378, 16.326], [-18.37, -6.906, 16.34], [-21.237, -3.307, 16.433], [-18.743, -4.268, 16.321], [-10.569, 1.491, 18.564], [-8.035, 0.609, 18.545], [-10.927, 4.173, 18.55], [-12.695, -0.297, 18.58], [-10.17, -1.182, 18.553], [-13.082, 2.39, 18.585], [-14.872, -2.113, 18.554], [-12.333, -3.007, 18.566], [-15.237, 0.584, 18.58], [-17.08, -3.879, 18.532], [-14.509, -4.784, 18.456], [-17.412, -1.215, 18.474], [-19.252, -5.654, 18.515], [-16.717, -6.517, 18.502], [-19.629, -2.978, 18.553], [-11.526, 2.695, 20.724], [-8.987, 1.802, 20.724], [-6.449, 0.908, 20.724], [-13.702, 0.908, 20.724], [-11.163, 0.015, 20.724], [-8.625, -0.878, 20.724], [-15.877, -0.878, 20.724], [-13.339, -1.772, 20.724], [-10.8, -2.665, 20.724], [-18.053, -2.665, 20.724], [-15.515, -3.558, 20.724], [-12.976, -4.452, 20.724], [-20.229, -4.452, 20.724], [-17.69, -5.345, 20.724], [-15.152, -6.239, 20.724], [-9.592, 0.313, 22.938], [-12.493, 3.886, 22.938], [-9.954, 2.993, 22.938], [-11.767, -1.474, 22.938], [-14.668, 2.1, 22.938], [-12.13, 1.206, 22.938], [-13.943, -3.261, 22.938], [-16.844, 0.313, 22.938], [-14.306, -0.58, 22.938], [-16.119, -5.048, 22.938], [-19.02, -1.474, 22.938], [-16.482, -2.367, 22.938], [-18.295, -6.834, 22.938], [-21.196, -3.261, 22.938], [-18.657, -4.154, 22.938]]}, "run_times": ["search of a film's placings with PET-MAD (156 atoms): 180 s on 16 vCPUs (AMD EPYC).", "r²SCAN+rVV10 relaxation of a slab, 5 runs (60 to 156 atoms): 60 to 822 s each on 16 vCPUs (AMD EPYC, Intel Xeon)."]}